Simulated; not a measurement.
{"formula": "Mo2.5Ta2.5Si3", "space_group": "I4/mcm", "property": "random alloy", "of": {"alloy": "(Mo1-xTax)5Si3", "x": 0.5}, "method": {"name": "r²SCAN on a special quasirandom cell of 64 atoms, at 0 K and without the entropy of mixing", "program": "The DFT code, and icet 4.0 for the arrangement", "known_error": "We have no test on such alloys, and in our tests on eight alloys of two metals, the mixing energy missed the measured or fitted one by 17 meV per atom on average, and by 48 in Cu–Au."}, "notes": ["Neither end member was found to have moments, and the cell was calculated without spin.", "In so small a cell the nearest of the shared sites are filled in an ordered way, and not at random.", "Mo is spread evenly over 2 kinds of site, though real atoms may prefer one.", "The formation energy is relative to bcc Mo, bcc Ta and diamond Si."], "structure": {"cell": {"a": 9.791, "c": 5.003}, "sites": [[{"Mo": 0.5, "Ta": 0.5}, "4b", 0, 0.5, 0.25], [{"Mo": 0.5, "Ta": 0.5}, "16k", 0.076, 0.2221, 0], ["Si", "4a", 0, 0, 0.25], ["Si", "8h", 0.1666, 0.6666, 0]], "relaxed_in": "r²SCAN", "starting_structure": "one between the relaxed Mo5Si3 and Ta5Si3, both begun in the structure of Mo5Si3, which is a measured one from the Crystallography Open Database"}, "values": {"mixing_energy_meV_per_atom": -13.7, "interaction_parameter_eV_per_shared_site": -0.088, "formation_energy_eV_per_atom": -0.521, "density_g_per_cm3": 10.75, "volume_Å3_per_atom": 14.99, "volume_above_vegards_law_percent": 0.0}, "ground_state": {"method": "r²SCAN", "program": "dft", "energy_above_hull_meV_per_atom": 43}, "notes_on_the_results": {"notes": ["Among measured and predicted phases the hull is of TaMoSi (P-62m), MoSi2 (I4/mmm) and Ta5Si3 (I4/mcm), and lies 57 meV per atom below the end members in this structure, from which the mixing energy is taken.", "The mixing energy takes the end members on the cell's own k-points, and would be −13.5 meV per atom with them on their usual meshes. In our tests on small cells of metals, the k-points left errors of up to 4 meV per atom in the mixing energy.", "The structure is the supercell's average, in Mo5Si3's symmetry, and the atoms lie up to 0.09 Å from its sites. A learned potential took the relaxation's first steps, and DFT finished it."]}, "run_times": {"this_property": ["The learned potential PET-MAD, first guess at the structure, which DFT may not use, 2 runs (16 atoms): 11 to 13 s each on 4 vCPUs.", "r²SCAN single point, 8 runs: from 7 s (16 atoms, 160 k-points, light settings) to 32 s (32 atoms, 80 k-points, spin-polarised, light settings) on 4 vCPUs, summing to 2.6 min.", "r²SCAN single point, 3 runs (spin-polarised, light settings): from 5 s (16 atoms, 160 k-points) to 11 s (32 atoms, 80 k-points) on 16 vCPUs (AMD EPYC), summing to 24 s.", "r²SCAN relaxation, 2 runs (16 atoms): 15 s (160 k-points, 5 steps) and 19 s (375 k-points, 4 steps) on 4 vCPUs (AMD EPYC 9R45).", "r²SCAN single point with band energies (16 atoms, 192 k-points, bands at 129 k-points): 23 s on 4 vCPUs (AMD EPYC 9R45).", "r²SCAN single point, 5 runs (16 atoms): from 10 s (160 k-points, light settings) to 29 s (160 k-points, spin-polarised, light settings) on 4 vCPUs (Intel Xeon), summing to 91 s.", "r²SCAN single point, 3 runs: from 37 s (16 atoms, 480 k-points) to 4.0 min (64 atoms, 120 k-points) on 16 vCPUs (Intel Xeon), summing to 5.5 min.", "r²SCAN relaxation, 2 runs: 7 s (16 atoms, 160 k-points, 4 steps) and 3.4 min (64 atoms, 48 k-points, 6 steps) on 16 vCPUs (Intel Xeon).", "r²SCAN single point with band energies (16 atoms, 180 k-points, bands at 129 k-points): 18 s on 16 vCPUs (Intel Xeon).", "The learned potential PET-MAD, relaxations of the shaken end members, with the choice of their supercell (64 atoms): 48 s on 4 vCPUs (AMD EPYC).", "icet and the learned potential PET-MAD, search for a special quasirandom structure, and its relaxation to start DFT from (64 atoms): 50 s on 4 vCPUs (AMD EPYC).", "Together these used 3.1 vCPU-hours.", "Its runs, timed or not, include those on its pure end members."]}}